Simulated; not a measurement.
{"formula": "Cs2Ga2Sb2O7", "space_group": "P-3m1", "property": "refractive index and optical absorption", "method": {"name": "r²SCAN by independent particles, moved to HSE06's gap, without excitons, local fields, phonons or spin–orbit coupling", "program": "dft", "known_error": "In our tests on 54 crystals with direct gaps over 1.2 eV, it missed the refractive index measured below the gap by 3% on average, while Abbe numbers were about a quarter too high, and absorption near the edge was often only half the measured."}, "notes": ["If p, d or f levels of Sb form a band edge, spin–orbit coupling mixes them, which can shrink the spread between polarisations.", "The remaining notes are on the crystal's structure and ground state.", "The gap in r²SCAN is typically 20 to 30% too narrow, by our tests."], "structure": {"cell": {"a": 5.815, "c": 9.099}, "sites": [["Cs", "2d", "1/3", "2/3", 0.4043], ["Ga", "2c", 0, 0, 0.1958], ["Sb", "2d", "1/3", "2/3", 0.8468], ["O", "1a", 0, 0, 0], ["O", "6i", 0.1711, 0.8289, 0.7281]], "relaxed_in": "r²SCAN", "starting_structure": "a calculated one, made by putting other elements into a structure from the Materials Project or the Crystallography Open Database and relaxing it with the learned potential PET-OMat"}, "values": {"refractive_index_at_long_wavelengths": 1.79, "electronic_permittivity": 3.19, "refractive_index_at_589_nm": 1.83, "refractive_index_at_589_nm_by_polarisation": {"across c": 1.85, "along c": 1.79}, "birefringence_at_long_wavelengths": 0.051, "birefringence_at_589_nm": 0.062, "abbe_number": 27, "onset_of_direct_absorption_at_1_per_μm_eV": 4.76, "onset_above_band_gap_eV": 0.1, "onset_of_direct_absorption_at_10_per_μm_eV": 4.84, "direct_absorption_at_589_nm_per_μm": 0, "efficiency_of_an_ideal_solar_cell_0.5_μm_thick_by_direct_absorption_percent": 0.0}, "ground_state": {"method": "r²SCAN", "program": "dft", "energy_above_hull_meV_per_atom": 0, "magnetic_order": "none"}, "notes_on_the_results": {"notes": ["Every transition is moved up by 0.79 eV, which makes the least direct gap 4.76 eV, as in HSE06. The band gap in HSE06 is 4.66 eV, and without phonons nothing is absorbed between the two.", "The transition across r²SCAN's least direct gap, at K, is allowed: its Kane energy 2|p|²/m is 2.12 eV, as a mean over polarisations (3.2 across c and 0.00 along c). That is summed over the 2 transitions within about 0.03 eV of the lowest.", "Some polarisation reaches 1 per μm at 4.76 eV, and at 5.10 eV all of them do, a spread of 0.34 eV. By axis, it is first reached at 4.76 eV across c and 5.10 eV along c.", "Up to 12 eV, the mean ε₂, smoothed by 0.1 eV, has 5 peaks, of which the lowest in energy and the most prominent are 3.0 at 5.2 eV, 3.1 at 7.7 eV, 2.8 at 8.7 eV and 2.6 at 10.4 eV.", "The onsets share the error of HSE06's gap. In our tests on crystals other than halides to which it gave 4 to 6 eV, HSE06 missed 14 measured band gaps by 0.4 eV on average, nearly always too narrow, and 28 edges of absorption by as much, either way."]}, "run_times": {"this_property": ["HSE06 single point with band energies (13 atoms, 36 k-points, bands at 6 k-points): 28 s on 16 vCPUs (Intel Xeon).", "r²SCAN single point with independent-particle optics (13 atoms, 75 k-points, 110 bands, k·p interpolation between the k-points): 44 s on 4 vCPUs (Intel Xeon).", "r²SCAN single point with independent-particle optics (13 atoms, 75 k-points, 1 k-point for the optics, 28 empty bands): 19 s on 4 vCPUs (Intel Xeon).", "Together these used 12 vCPU-minutes."]}}